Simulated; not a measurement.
{"formula": "RuRh2Pt", "space_group": "P4/mmm", "property": "plasma frequency and Fermi velocity", "method": {"name": "r²SCAN", "program": "The DFT code and BoltzTraP2 26.3.1", "known_error": "In our tests on 28 metals, its plasma frequencies missed the measured ones by 13% in the median and were mostly too high, most of all in the magnets Fe and FeSn, at 1.7 and 2.6 times the measured."}, "notes": ["BoltzTraP2 interpolated the bands from 315 irreducible k-points. The sums over the Fermi surface are at 300 K, without spin–orbit coupling. The plasma frequency is Drude's, unscreened. All electrons are taken to have one mean free path λ, which isn't calculated. Correlations that make electrons heavier are left out."], "structure": {"cell": {"a": 2.698, "c": 7.717}, "sites": [["Ru", "1a", 0, 0, 0], ["Rh", "2h", 0.5, 0.5, 0.2382], ["Pt", "1b", 0, 0, 0.5]], "relaxed_in": "r²SCAN", "starting_structure": "a calculated one from the Alexandria database"}, "values": {"plasma_frequency_eV": 7.69, "rms_fermi_velocity_1e5_m_per_s": 5.82, "resistivity_times_mean_free_path_1e-16_ohm_m2": 5.06, "lowest_plasma_frequency_eV": 6.67, "highest_plasma_frequency_eV": 8.15, "resistivity_times_mean_free_path_along_best_axis_1e-16_ohm_m2": 4.43, "resistivity_times_mean_free_path_along_worst_axis_1e-16_ohm_m2": 7.1}, "ground_state": {"method": "r²SCAN", "program": "dft", "energy_above_hull_meV_per_atom": 0, "magnetic_order": "none"}, "notes_on_the_results": {"notes": ["The plasma frequency is 8.15 eV in the ab plane and 6.67 along c, with a root mean square of 7.69. On their own k-mesh, these sums have 0.94 states per eV and atom at the Fermi level.", "The resistivity times λ is 4.43 × 10⁻¹⁶ Ω m² in the ab plane and 7.10 along c, with a harmonic mean of 5.06."]}, "run_times": {"this_property": ["r²SCAN single point with band energies, 3 runs (4 atoms, 768 k-points): from 9 s (bands at 140 k-points) to 15 s (bands at 320 k-points) on 4 vCPUs (AMD EPYC), summing to 35 s.", "BoltzTraP2, band interpolation and Boltzmann transport, 2 runs (4 atoms, 9 bands): 16 s (140 irreducible k-points) and 16 s (315 irreducible k-points) on 4 vCPUs (Intel Xeon).", "Together these used 4.5 vCPU-minutes."]}}